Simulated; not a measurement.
{"formula": "PdSnSe3", "space_group": "C2/m", "property": "relaxed structure and formation energy", "method": {"name": "r²SCAN+rVV10", "program": "dft", "known_error": "On crystals of molecules or chains in our tests, it missed measured formation enthalpies by 0.07 eV per atom and volumes by 3% on average. Its competing phases and elements may have used any of our builds. Put on one zero, their energies agreed within 0.13 meV per atom in nine of ten, but about one magnetic run in fifty ended in another state."}, "notes": ["A learned potential took the relaxation's first steps, and DFT finished it. No distortion of lower symmetry was looked for, except any that an order of spins or orbitals brings, so the crystal may be unstable against one.", "The values with spin–orbit coupling rest on a further run, with no atom moved. All the others leave it out.", "The hull is built from a list of measured and predicted phases of these elements, in the same method. Most of those were relaxed by a learned potential and then loosely by DFT, which in a few left the potential's cell as it was.", "In our tests the cohesive energies of 22 transition metals missed by 0.4 eV per atom on average, and a compound carries its elements' errors in proportion.", "A label such as Se1 counts that element's sites, in the structure's order.", "The formation energy is relative to fcc Pd (ferromagnetic in r²SCAN+rVV10, unlike the real metal; the moments lower that metal by about 10 meV per Pd atom), grey Sn and trigonal Se.", "Our list of phases has no other structure of this formula, so none was compared."], "caution": "Some of these results are doubtful; see the notes after them.", "values": {"formation_energy_eV_per_atom": -0.372, "energy_above_hull_meV_per_atom": 46, "cohesive_energy_eV_per_atom": 3.58, "band_gap_eV": 0.81, "gap_is_direct": false, "least_direct_gap_eV": 1.12, "density_g_per_cm3": 5.8, "volume_Å3_per_atom": 26.46, "magnetic_order": "none", "formation_energy_with_spin_orbit_eV_per_atom": -0.368, "band_gap_with_spin_orbit_eV": 0.8, "least_direct_gap_with_spin_orbit_eV": 1.09, "dimensions_of_bonding": 1, "is_polar": false, "nearest_neighbours_Å": {"Pd–Se": 2.47, "Sn–Se": 2.53}, "neighbours": {"Pd": "5 Se (2 at 2.47, 2 at 2.48 and 1 at 3.43 Å) [PdSe₄ square, angles 80 to 99°]", "Sn": "4 Se (2 at 2.53 and 2 at 2.57 Å) [SnSe₄ tetrahedron, angles 96 to 118°]", "Se1": "2 Sn at 2.53 Å (96° apart)", "Se2": "3 Pd (2 at 2.48 and 1 at 3.43 Å) and 1 Sn at 2.57 Å", "Se3": "2 Pd at 2.47 Å and 1 Sn at 2.57 Å"}, "shortest_distances_of_other_pairs_Å": {"Pd–Pd": 3.75, "Sn–Sn": 3.75, "Pd–Sn": 3.93}, "lowest_mixture_of_other_formulas": [{"formula": "SnSe2", "space_group": "P-3m1", "share_of_atoms": 0.6, "formation_energy_eV_per_atom": -0.443, "structure_is_from": "the Materials Project"}, {"formula": "PdSe", "space_group": "P4_2/m", "share_of_atoms": 0.4, "formation_energy_eV_per_atom": -0.378, "structure_is_from": "the Materials Project"}], "energy_above_that_mixture_meV_per_atom": 46}, "structure": {"cell": {"a": 15.346, "b": 3.754, "c": 9.606, "beta": 107.01}, "sites": [["Pd", "4i", 0.1212, 0, 0.4732], ["Sn", "4i", 0.4132, 0, 0.1876], ["Se", "4i", 0.1328, 0, 0.9952], ["Se", "4i", 0.3135, 0, 0.3605], ["Se", "4i", 0.4131, 0, 0.701]], "relaxed_in": "r²SCAN+rVV10", "before_relaxation": {"source": "a calculated one from the Alexandria database", "space_group": "C2/m", "cell": {"a": 16.237, "b": 3.804, "c": 10.025, "beta": 106.39}, "sites": [["Pd", "4i", 0.1175, 0, 0.4649], ["Sn", "4i", 0.4167, 0, 0.2049], ["Se", "4i", 0.1314, 0, 0.9699], ["Se", "4i", 0.3222, 0, 0.3765], ["Se", "4i", 0.4165, 0, 0.7021]]}}, "notes_on_the_results": {"notes": ["Through its 5 Se, Pd shares edges with 4 Pd, and corners with 5 Sn. Through its 4 Se, Sn shares corners with 5 Pd and 2 Sn (Sn–Se–Sn 96°).", "The strongest bonds, judged by their lengths, form chains, and the shortest contact between those is Pd–Se at 3.43 Å.", "No moments survive from a start with parallel spins.", "The band gap is indirect, from the zone-boundary point k = (0, 0, 0.5) to a point near k = (0, 0.23, 0.5). The least direct gap lies at a point near k = (0, 0.21, 0.5). Here k is in the reciprocal axes of the conventional cell.", "At its size, the gap in r²SCAN+rVV10 is typically 20 to 40% too narrow, by our tests, and can be under half the real one."]}, "run_times": {"relaxation_and_ground_state": ["The learned potential PET-MAD, first guess at the structure, which DFT may not use (10 atoms): 17 s on 4 vCPUs (Intel Xeon).", "r²SCAN+rVV10 single point, 2 runs (10 atoms): 12 s (60 k-points) and 20 s (36 k-points, spin-polarised) on 4 vCPUs (Intel Xeon).", "r²SCAN+rVV10 relaxation, 2 runs (10 atoms): 19 s (36 k-points, 10 steps) and 24 s (144 k-points, 3 steps) on 4 vCPUs (AMD EPYC 9R45).", "r²SCAN+rVV10 single point with band energies, 2 runs (10 atoms, 96 k-points): 34 s (bands at 140 k-points) and 40 s (bands at 15 k-points) on 4 vCPUs.", "r²SCAN+rVV10+SOC single point with band energies (10 atoms, 60 k-points, bands at 14 k-points): 53 s on 16 vCPUs (Intel Xeon).", "Together these used 25 vCPU-minutes."]}}